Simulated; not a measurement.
{"formula": "C4H8Li2O8", "space_group": "P-1", "property": "effective masses", "method": {"name": "r²SCAN+rVV10 without spin–orbit coupling or phonons, as the bare bands' conductivity masses, averaged over each edge's carriers at 300 K", "program": "The DFT code and BoltzTraP2 26.3.1"}, "notes": ["A carrier's mass is the harmonic mean over directions.", "The distance to the next band is the least at one k-point, among the states within 0.1 eV of the edge.", "Values are capped at 50 mₑ. A heavier mass is only rough, and the interpolation's noise can make it far too light.", "Coordinates of k are in the reciprocal axes of the conventional cell.", "The remaining notes are on the crystal's structure and ground state.", "The gap in r²SCAN+rVV10 is typically 20 to 30% too narrow, by our tests."], "caution": "Some of these results are doubtful; see the notes after them.", "values": {"electron_mass_mₑ": 5.3, "electron_masses_by_direction_mₑ": {"at 2° from [10−1]": 3.0, "at 20° from [101]": 4.8, "at 4° from the normal to the ac plane": 32}, "electron_mass_within_layers_mₑ": 6.6, "electron_density_of_states_mass_mₑ": 5.9, "effective_density_of_conduction_states_at_300_K_per_cm3": 3.6e+20, "conduction_bottom_at": "zone-boundary point k = (0, 0.5, 0)", "distance_to_the_next_conduction_band_eV": 0.23, "hole_mass_mₑ": 3.4, "hole_masses_by_direction_mₑ": {"at 2° from [1−1−1]": 1.2, "at 22° from [11−1]": 30, "at 26° from [101]": "over 50"}, "hole_mass_within_layers_mₑ": 4.1, "hole_density_of_states_mass_mₑ": 9.7, "effective_density_of_valence_states_at_300_K_per_cm3": 7.5e+20, "valence_top_at": "Γ", "distance_to_the_next_valence_band_eV": 0.09}, "structure": {"cell": {"a": 6.07, "b": 7.18, "c": 8.918, "alpha": 103.93, "beta": 91.16, "gamma": 100.55}, "sites": [["Li", "2i", 0.1472, 0.3957, 0.395], ["Li", "2i", 0.1608, 0.0025, 0.7727], ["H", "2i", 0.0984, 0.2337, 0.1085], ["H", "2i", 0.1371, 0.7062, 0.8523], ["H", "2i", 0.1344, 0.5829, 0.1282], ["H", "2i", 0.2226, 0.1633, 0.5191], ["H", "2i", 0.2565, 0.9187, 0.1267], ["H", "2i", 0.4497, 0.3071, 0.5526], ["H", "2i", 0.4684, 0.4872, 0.1985], ["H", "2i", 0.4582, 0.0728, 0.3495], ["C", "2i", 0.1028, 0.7469, 0.3566], ["C", "2i", 0.2496, 0.6754, 0.2253], ["C", "2i", 0.3807, 0.8447, 0.1669], ["C", "2i", 0.4948, 0.2369, 0.9741], ["O", "2i", 0.0096, 0.1282, 0.6586], ["O", "2i", 0.0128, 0.7554, 0.812], ["O", "2i", 0.1002, 0.6702, 0.4693], ["O", "2i", 0.2851, 0.1837, 0.9679], ["O", "2i", 0.3381, 0.2349, 0.4668], ["O", "2i", 0.3872, 0.5641, 0.2811], ["O", "2i", 0.3858, 0.6446, 0.9132], ["O", "2i", 0.4654, 0.0236, 0.7185]], "relaxed_in": "r²SCAN+rVV10", "starting_structure": "a measured one from the Crystallography Open Database"}, "ground_state": {"method": "r²SCAN+rVV10", "program": "dft", "energy_above_hull_meV_per_atom": 91, "magnetic_order": "none"}, "notes_on_the_results": {"notes": ["Holes, whose edge lies at Γ: 1.17 mₑ at 2° from [1−1−1], 29.9 at 22° from [11−1] and 140 at 26° from [101], with a harmonic mean of 3.35. Within the layers the mass runs from 2.14 mₑ at 8° from [1−10] to 39.6 at 2° from [110], with a harmonic mean of 4.06. Their density-of-states mass, with all bands and valleys, is 9.66 mₑ. At the edge's own wavevector, the next band lies 0.26 eV lower. Among the states within 0.1 eV of the edge, that vertical distance falls to about 0.09 eV."], "on_the_method": {"known_error": "We have no test on bands as narrow as its electrons' and holes', whose masses depend strongly on the functional, and whose real carriers often hop as small polarons."}}, "run_times": {"this_property": ["r²SCAN+rVV10 single point with band energies, 5 runs (44 atoms, 36 k-points): from 16 s (bands at 74 k-points) to 31 s (bands at 320 k-points) on 16 vCPUs, summing to 2.1 min.", "BoltzTraP2, band interpolation and Boltzmann transport (44 atoms, 7 bands, 607 irreducible k-points): 6 s on 4 vCPUs (Intel Xeon).", "Together these used 34 vCPU-minutes."]}}